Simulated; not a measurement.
{"title": "Electromigration: the electrons' wind on dissolved Ir as it jumps into a vacancy of Ru", "method": "Plane-wave PAW DFT, at 570 eV with a Fermi–Dirac smearing of 0.1 eV and no spin–orbit coupling, in a cell of 72 sites at the cold lattice. r²SCAN relaxed this named jump's ends, from shaken starts, and its path, by a nudged elastic band of five images, and searched its start and top for lower electronic states. Other routes through the crystal weren't searched here. On a spline through that band, and with no further relaxation, 9 images (half of them by symmetry) gave self-consistent Hamiltonians on 6×6×6 k-points, which the program projected on s, p and d orbitals on 2×2×2. The highest energy is that of a parabola through the top three. The wind is from our own script, and not from that program. It sets each Hamiltonian into the infinite crystal, solves for the scattered waves at the Fermi level (broadened by 0.06 eV) to all orders, fills them as a current would with one relaxation time for all, and sums their work on the atom and its yielding neighbours. Between images it interpolates the Hamiltonians by a cubic, and takes more points of that wherever the force peaks. PBEsol, RPBE and LAK take the same path, scaled to each one's own volume of the crystal, and start from the same spin state. This is a jump in the bulk, whereas atoms in a thin line mostly move along its boundaries and faces. LAK's energies aren't given.", "our tests": "From cells of 64 sites to ones of 108 or 125, r²SCAN's K changed by 1 to 11% for the own atoms of Al, Cu and Mo, by 9 µΩ·cm (over half of a value near zero) for Rh's, and by 40% for Ni in NiAl. From about 100 sites to twice as many, it changed by 7% for that jump and by 4% for one of Al in CuAl2. Twice as many images changed it by 2% or less for Mn in Cu and Nb in Al3Nb, by 3 and 12 µΩ·cm (17% and nearly all, of values near zero) for Ir in IrAl and Rh in RhSi, and by 6 to 48% for Co in Cu, Rh, Ir, W and Co2Si, whose electronic state seems to switch on the way. A band of 11 images changed it by at most 5% in five crooked jumps, and twice the broadening raised Mo's by 11%. On unrelaxed jumps in PBEsol, a rough second route through the program's own linear response gave the force at the top within about 15% in Cu and Al and 35% in Mo. The single relaxation time is untested, and matters most where electrons and holes nearly cancel.", "lab check": "This method missed its lab check. Against 14 firmly measured effective charges times resistivities, nearly all in noble or simple metals, the main method had the wrong sign in 1 (sodium, whose cold cell distorted), and erred by a factor of 1.7 on average, with a wrong sign counted as tenfold. Against 14 less certain ones it had the wrong sign in 4, and the factor was 3.3. In transition metals its sign was wrong in 3 of 4. Most measurements include the direct force, and laboratories differ severalfold. We found none for Ru, Mo, Rh, Ir, W or a compound.", "host": {"formula": "Ru", "structure": "hcp", "space group": "P6_3/mmc (194)", "a, b and c in r²SCAN, Å": [2.705, 2.705, 4.264]}, "jump": {"sites": "from the Ru site to another", "length, Å": 2.7, "in units of a, b and c": [1.0, 1.0, 0.0], "its path, in r²SCAN": "With its copies this jump leads only within layers."}, "result": {"about": "K is the current's work over the whole jump, divided by the jump's length, the charge e and the current density. It's negative where the atom is pushed along the electrons' flow, towards the anode, and K over the metal's resistivity is the wind's part of this jump's effective charge Z*. The field's direct force isn't in it. An element's measured Z* combines all the jumps that carry it through the crystal, and a solute's also has the flow of vacancies around it.", "the wind's coefficient K, in µΩ·cm, for a current along the jump": {"r²SCAN": 47, "PBEsol": 53, "RPBE": 54, "LAK": 47}, "K with the Fermi level 0.05 eV lower and higher, in r²SCAN": [56, 38], "direction": "As calculated, with the current along the jump, the wind pushes it against the electrons' flow in each method, and their range is 14% of their mean. K's real sign may be the opposite, since this method often had the wrong sign against the few, uncertain measurements in transition metals.", "the size of its mean force at 10 MA/cm², in r²SCAN, eV/µm": 0.047, "the highest energy over the start, with no current, eV": {"r²SCAN": 2.57, "PBEsol": 2.66, "RPBE": 2.36}, "rates": {"about": "The common logarithm of (kT/h) exp(−E/kT), per second, for this jump once the vacancy is there, with the highest energy as E. The prefactor is assumed, so it may be a power of ten or two off. In our tests, larger cells changed such barriers by up to 7%, or by up to about 2.5 powers of ten at 105 °C.", "105 °C": {"r²SCAN": -21.4, "PBEsol": -22.6, "RPBE": -18.6}, "400 °C": {"r²SCAN": -6.1, "PBEsol": -6.8, "RPBE": -4.5}}}, "along the path, in r²SCAN": {"the atom's progress along the jump at each image, Å": [0.02, 0.31, 0.65, 1.0, 1.35, 1.7, 2.06, 2.39, 2.69], "energy at each image, eV": [0.0, 0.4, 1.42, 2.34, 2.57, 2.34, 1.42, 0.4, 0.0], "K in each stretch between images, µΩ·cm": [-86, -27, 91, 186, 186, 91, -27, -84], "its nearest atoms in r²SCAN, Å": {"at the start": ["3 Ru at 2.64", "1 Ru at 2.65", "2 Ru at 2.66", "1 Ru at 2.69", "1 Ru at 2.70", "2 Ru at 2.72", "1 Ru at 2.74"], "at the top": ["1 Ru at 2.41", "2 Ru at 2.47", "1 Ru at 2.55", "4 Ru at 2.79"]}, "the whole defect's resistivity, µΩ·cm per at.%": {"by our script, with Ziman's formula, along the jump": {"at the start": 7.59, "at the middle image": 14.8}, "at the start, as a mean over directions": {"by that formula": 7.13, "by the program's own solver, in r²SCAN": 6.84}}}, "series": ["The electrons' wind on dissolved Ir in conductors for wiring", "The electrons' wind on atoms that jump 2.70 Å into a vacancy of Ru"], "structures, in r²SCAN": {"crystal": {"primitive vectors, Å": [[2.7045, 0.0, 0.0], [-1.3523, 2.3422, 0.0], [0.0, 0.0, 4.2635]], "atoms, Å": ["Ru 0 1.5615 1.0659", "Ru 1.3523 0.7807 3.1976"], "supercell, in primitive vectors": [[2, 4, 0], [-4, -2, 0], [0, 0, 3]]}, "the jump's two sites, Å": [[0.0, 1.5615, 1.0659], [1.3523, 3.9036, 1.0659]], "the atom and its nearest at the start, from its first site": ["Ir 0.01 0.017 0.001", "Ru 1.357 -0.773 2.129", "Ru 1.357 -0.773 -2.129", "Ru 0.032 1.586 2.13", "Ru 0.032 1.585 -2.13", "Ru -1.361 -0.787 2.138", "Ru -1.361 -0.786 -2.138", "Ru 2.698 0.015 0", "Ru -1.343 2.35 0", "Ru 1.355 -2.344 -0.001", "Ru -2.708 0.002 0", "Ru -1.36 -2.352 0", "Ru 2.676 1.582 2.127", "Ru 2.677 1.582 -2.127", "Ru -2.71 1.559 2.135", "Ru -2.711 1.559 -2.134", "Ru 0.001 -3.121 2.133", "Ru 0 -3.121 -2.133", "Ru -0.002 0.008 4.258", "Ru -0.002 0.008 -4.258"], "the atom and its nearest at the top, from its first site": ["Ir 0.835 1.072 -0.001", "Ru 2.925 -0.126 0", "Ru -0.026 1.577 -2.258", "Ru -0.027 1.577 2.257", "Ru -1.367 2.351 0", "Ru 1.329 -0.734 2.064", "Ru 2.65 1.559 -2.061", "Ru 1.33 -0.736 -2.064", "Ru 2.65 1.559 2.061", "Ru 1.36 -2.371 0", "Ru 4.086 2.351 0", "Ru -1.314 -0.787 -2.133", "Ru -1.315 -0.787 2.133", "Ru 1.376 3.873 -2.134", "Ru 1.376 3.873 2.135", "Ru -2.661 -0.027 0", "Ru 0.046 4.663 0", "Ru -1.344 -2.385 0", "Ru 2.746 4.7 0"]}, "run_times": ["r²SCAN relaxation of the perfect crystal (2 atoms): 9 s on 8 vCPUs (AMD EPYC).", "r²SCAN relaxations and nudged elastic band in the DFT code (71 atoms): 7,552 s on 16 vCPUs (Intel Xeon 6975P-C).", "r²SCAN single points along a jump, with their models in local orbitals, in the DFT code (71 atoms): 2,580 s on 16 vCPUs (Intel Xeon 6975P-C).", "PBEsol stresses of the perfect crystal, for its volume, in the DFT code (2 atoms): 14 s on 8 vCPUs (AMD EPYC).", "PBEsol single points along a jump, with their models in local orbitals, in the DFT code (71 atoms): 2,044 s on 16 vCPUs (AMD EPYC).", "RPBE stresses of the perfect crystal, for its volume, in the DFT code (2 atoms): 15 s on 8 vCPUs (AMD EPYC).", "RPBE single points along a jump, with their models in local orbitals, in the DFT code (71 atoms): 2,812 s on 16 vCPUs (Intel Xeon).", "LAK stresses of the perfect crystal, for its volume, in the DFT code (2 atoms): 19 s on 8 vCPUs (AMD EPYC).", "LAK single points along a jump, with their models in local orbitals, in the DFT code (71 atoms): 2,927 s on 16 vCPUs (Intel Xeon 6975P-C).", "r²SCAN residual resistivity in the DFT code (71 atoms): 606 s on 16 vCPUs (Intel Xeon)."]}